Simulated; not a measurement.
{"material": "amorphous Ti₇₃Ta₁₄Zn₁₃ oxide", "family": "optical oxide films and glasses", "design": {"base": "Ti", "second": "Ta", "second_percent": 14, "third": "Zn", "third_percent": 13, "fourth": null, "fourth_percent": 0}, "nominal_atomic_percent": {"O": 65.99, "Ta": 4.76, "Ti": 24.83, "Zn": 4.42}, "method": "One cell of this glass, which learned potentials quenched from the melt and DFT then relaxed. One cell's values scatter about the glass's. Springs kept the hot anions from pairing. So fast a quench leaves more disorder than a real glass has, and the composition may really crystallise or unmix. VASP then calculated the cells in r²SCAN+rVV10 at one k-point, without spin. A learned potential proposes how the ions follow a strain or a field, and directions in which it slides are pinned. That can leave one cell's modulus a fifth too high. The moduli are Voigt's averages, an upper bound. Neighbours are counted within 1.32 times the cation's usual distance to its three nearest anions, and their means are over the cations. The mean bond length averages each kind of bond's median. The formation energy is from the elements' crystals and molecules, with no correction. The electrons' responses are plain r²SCAN's. The spectrum is of independent electrons on a finer mesh, with the empty bands raised by HSE06's shift. Tauc's line is fitted where α is 30,000 to 200,000 per cm, and no gap is given where it ends well below the cells' lowest transitions. The index is at 633 nm, from ε∞ in a finite field, with that spectrum's dispersion.", "check_against_measurements": {"summary": "Against measurements on dense films and bulk glasses of oxides and oxynitrides, this method's mean error, and its root-mean-square error in a change, were: density 1% low and 5% (45 cases); Young's modulus 18% low and 21% (29 cases); index 1% high and 3% (34 cases); dielectric constant κ 3% low and 37% (76 cases); Tauc gap 13% low and 23% (31 cases, and 1 with no value). Over amorphous materials of all sorts, they were 1% high and 2% for 50 bond lengths, and 1% high and 13% for 53 coordination numbers. No formation energy or thermal conductivity was compared.", "properties": {"density": {"bar": "met", "least_change_taken_as_resolved": "12%"}, "Young's modulus": {"bar": "missed, with an error in a change of 21% (23% among films), against a bar of 11% and 64% for predicting no change", "least_change_taken_as_resolved": "26%"}, "refractive index": {"bar": "missed, with an error in a change of 4.1% among films, against a bar of 3.5% and 19% for predicting no change", "least_change_taken_as_resolved": "7%"}, "dielectric constant κ": {"bar": "missed, with an error in a change of 37% (45% among films), against a bar of 15% and 90% for predicting no change", "least_change_taken_as_resolved": "57%"}, "Tauc gap": {"bar": "missed, with an error in a change of 23%, against a bar of 9% and 39% for predicting no change", "least_change_taken_as_resolved": "26%"}, "mean bond length": {"bar": "missed, with an error in a change of 2.7% among films, against a bar of 2% and 22% for predicting no change", "least_change_taken_as_resolved": "4%"}, "mean coordination number": {"bar": "missed, with an error in a change of 13% (15% among films), against a bar of 10% and 69% for predicting no change", "least_change_taken_as_resolved": "17%"}}}, "atoms_in_the_cell": {"O": 64, "Ta": 4, "Ti": 25, "Zn": 4}, "density_g_per_cm3": 4.635, "youngs_modulus_gpa": 110.928, "mean_coordination": 5.394, "mean_bond_length_angstrom": 1.94, "formation_energy_ev_per_atom": -3.129, "static_dielectric_constant": 26.354, "refractive_index": 2.336, "tauc_gap_ev": 4.111, "bulk_modulus_gpa": 102.211, "shear_modulus_gpa": 42.046, "electronic_dielectric_constant": 5.152, "hse06_gap_between_levels_at_gamma_ev": 4.198, "failures": [], "structure_from_the_learned_potential": {"cubic_cell_side_angstrom": 10.474, "positions_angstrom": {"O": [[9.977, 10.065, 4.527], [3.331, 2.529, 5.586], [0.175, 5.344, 9.765], [3.969, 9.981, 9.541], [5.471, 2.851, 4.618], [2.993, 4.262, 7.617], [9.467, 7.789, 1.393], [3.501, 3.274, 2.683], [1.876, 6.927, 8.401], [4.502, 0.553, 4.037], [2.003, 4.363, 4.867], [4.083, 7.635, 10.319], [1.672, 6.741, 5.785], [6.522, 1.905, 6.601], [7.337, 6.495, 2.741], [8.819, 2.801, 5.942], [3.466, 2.282, 10.07], [0.445, 1.01, 10.207], [10.112, 7.888, 6.556], [7.773, 9.054, 3.481], [1.726, 9.927, 8.62], [3.064, 4.846, 10.431], [1.557, 8.431, 0.256], [0.7, 7.815, 3.748], [0.523, 1.959, 5.424], [3.904, 8.288, 7.588], [8.001, 1.072, 4.376], [7.773, 6.746, 10.043], [1.582, 2.0, 7.952], [5.505, 5.015, 3.368], [8.546, 4.591, 1.005], [3.114, 5.867, 3.462], [9.068, 6.291, 7.899], [7.349, 4.752, 5.486], [6.441, 0.305, 8.9], [0.744, 3.42, 1.339], [0.216, 10.325, 6.776], [8.994, 1.284, 7.908], [5.515, 7.847, 4.33], [7.348, 7.342, 5.888], [5.695, 3.234, 1.312], [5.581, 3.12, 8.774], [2.552, 1.083, 1.96], [1.239, 6.27, 1.864], [6.482, 8.239, 8.315], [0.365, 10.092, 2.189], [9.724, 1.855, 2.493], [5.001, 5.796, 8.515], [6.316, 8.605, 0.706], [8.165, 3.91, 8.629], [2.278, 9.725, 5.006], [4.059, 0.865, 7.431], [0.331, 4.565, 6.868], [7.819, 3.53, 3.149], [10.264, 4.901, 3.596], [8.133, 9.64, 6.418], [5.79, 5.66, 0.635], [3.279, 8.935, 2.451], [9.273, 9.14, 8.864], [8.251, 10.178, 1.368], [7.628, 1.861, 10.369], [5.57, 9.964, 6.08], [5.319, 0.648, 1.239], [4.679, 5.536, 5.635]], "Ta": [[3.891, 4.104, 4.286], [1.566, 3.114, 6.389], [7.167, 2.183, 8.499], [5.803, 6.983, 9.77]], "Ti": [[0.773, 1.347, 1.406], [1.304, 5.974, 3.933], [9.003, 0.157, 3.018], [2.959, 10.425, 3.477], [2.859, 0.974, 8.808], [2.64, 8.404, 9.273], [6.872, 8.937, 5.125], [6.662, 4.69, 1.908], [0.672, 8.921, 5.357], [4.888, 1.354, 5.739], [7.358, 2.893, 4.861], [0.546, 6.396, 7.307], [0.658, 8.184, 1.796], [6.874, 0.28, 0.289], [5.098, 9.604, 7.872], [4.062, 4.197, 9.005], [6.252, 6.079, 4.808], [1.409, 4.982, 0.575], [8.817, 5.319, 9.681], [9.365, 0.953, 5.942], [7.73, 8.015, 1.88], [9.526, 3.784, 2.406], [10.325, 0.115, 8.581], [4.235, 2.22, 1.303], [8.381, 8.183, 7.559]], "Zn": [[8.773, 4.591, 6.803], [4.41, 9.336, 0.94], [4.002, 7.461, 3.346], [3.535, 6.432, 6.949]]}}, "structure_relaxed_by_dft": {"cubic_cell_side_angstrom": 10.473, "positions_angstrom": {"O": [[9.987, 10.088, 4.533], [3.323, 2.516, 5.574], [0.178, 5.318, 9.791], [3.966, 9.975, 9.542], [5.471, 2.851, 4.626], [2.998, 4.278, 7.592], [9.436, 7.77, 1.403], [3.496, 3.268, 2.682], [1.84, 6.935, 8.422], [4.542, 0.556, 4.021], [1.995, 4.354, 4.852], [4.073, 7.622, 10.316], [1.714, 6.727, 5.785], [6.504, 1.906, 6.6], [7.334, 6.482, 2.819], [8.784, 2.796, 5.993], [3.452, 2.27, 10.076], [0.441, 1.013, 10.207], [10.114, 7.887, 6.524], [7.812, 9.043, 3.511], [1.731, 9.921, 8.624], [3.077, 4.837, 10.425], [1.556, 8.436, 0.281], [0.722, 7.825, 3.753], [0.498, 1.976, 5.436], [3.892, 8.279, 7.589], [8.004, 1.089, 4.384], [7.786, 6.751, 9.978], [1.577, 1.999, 7.956], [5.485, 5.001, 3.336], [8.535, 4.605, 1.005], [3.101, 5.857, 3.439], [9.096, 6.286, 7.879], [7.356, 4.763, 5.456], [6.447, 0.311, 8.898], [0.748, 3.414, 1.351], [0.227, 10.323, 6.786], [8.987, 1.265, 7.924], [5.522, 7.863, 4.323], [7.35, 7.338, 5.894], [5.683, 3.227, 1.299], [5.575, 3.115, 8.774], [2.527, 1.069, 1.977], [1.212, 6.266, 1.865], [6.475, 8.252, 8.313], [0.305, 10.094, 2.169], [9.708, 1.857, 2.49], [5.006, 5.801, 8.503], [6.308, 8.549, 0.735], [8.164, 3.908, 8.622], [2.285, 9.769, 5.005], [4.052, 0.859, 7.43], [0.338, 4.564, 6.87], [7.817, 3.526, 3.146], [10.237, 4.908, 3.602], [8.142, 9.633, 6.422], [5.833, 5.658, 0.625], [3.275, 8.93, 2.461], [9.282, 9.126, 8.859], [8.202, 10.17, 1.387], [7.617, 1.877, 10.374], [5.578, 9.971, 6.094], [5.29, 0.635, 1.23], [4.696, 5.526, 5.585]], "Ta": [[3.896, 4.108, 4.297], [1.578, 3.12, 6.397], [7.176, 2.188, 8.478], [5.812, 6.993, 9.769]], "Ti": [[0.762, 1.365, 1.412], [1.305, 5.967, 3.926], [9.009, 0.154, 3.011], [2.992, 10.426, 3.478], [2.858, 0.975, 8.813], [2.627, 8.391, 9.279], [6.883, 8.942, 5.145], [6.654, 4.662, 1.905], [0.677, 8.956, 5.358], [4.879, 1.347, 5.738], [7.35, 2.881, 4.863], [0.567, 6.408, 7.265], [0.639, 8.183, 1.805], [6.858, 0.311, 0.289], [5.085, 9.607, 7.879], [4.077, 4.218, 8.987], [6.303, 6.099, 4.732], [1.422, 4.977, 0.588], [8.823, 5.309, 9.676], [9.369, 0.966, 5.95], [7.718, 8.011, 1.917], [9.52, 3.791, 2.4], [10.326, 0.109, 8.591], [4.213, 2.218, 1.311], [8.38, 8.153, 7.57]], "Zn": [[8.778, 4.619, 6.773], [4.408, 9.316, 0.938], [4.013, 7.444, 3.341], [3.571, 6.424, 6.914]]}}, "run_times": ["melt and quench on the learned potential PET-MAD-S 1.6 (with VASP's single points, to correct its pressure), 6 runs (97 to 101 atoms): 7,579 to 8,057 s each on 4 vCPUs (AMD EPYC).", "r²SCAN+rVV10 relaxation in VASP, 6 runs (97 to 101 atoms): 497 to 3,652 s each on 16 vCPUs (AMD EPYC, Intel Xeon).", "r²SCAN response to a field in VASP, 4 runs (97 to 101 atoms): 1,186 to 1,899 s each on 16 vCPUs (AMD EPYC, Intel Xeon).", "r²SCAN+rVV10 force constants in VASP, 4 runs (97 to 101 atoms): 1,272 to 3,764 s each on 16 vCPUs (AMD EPYC).", "r²SCAN+rVV10 elastic constants in VASP, 6 runs (97 to 101 atoms): 2,210 to 6,955 s each on 16 vCPUs (AMD EPYC).", "HSE06 levels in VASP, 4 runs (97 to 101 atoms): 186 to 1,175 s each on 16 vCPUs (AMD EPYC, Intel Xeon).", "r²SCAN optical spectrum in VASP, 4 runs (97 to 101 atoms): 517 to 1,228 s each on 16 vCPUs (AMD EPYC, Intel Xeon)."]}